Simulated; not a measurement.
{"formula": "MnAuSe2", "space_group": "Ibam", "property": "relaxed structure and formation energy", "method": {"name": "r²SCAN+rVV10", "program": "dft", "known_error": "On layered crystals in our tests, it missed measured formation enthalpies by 0.08 eV per atom and volumes by 1.9% on average. Its competing phases and elements may have used any of our builds. Put on one zero, their energies agreed within 0.13 meV per atom in nine of ten, but about one magnetic run in fifty ended in another state."}, "notes": ["A learned potential took the relaxation's first steps, and DFT finished it. No distortion of lower symmetry was looked for, except any that an order of spins or orbitals brings, so the crystal may be unstable against one.", "The values with spin–orbit coupling rest on a further run, with no atom moved and the spins started along c. All the others leave it out.", "The hull is built from a list of measured and predicted phases of these elements, in the same method. Most of those were relaxed by a learned potential and then loosely by DFT, which in a few left the potential's cell as it was.", "In our tests the cohesive energies of 22 transition metals missed by 0.4 eV per atom on average, and a compound carries its elements' errors in proportion.", "The states at the Fermi level are averaged over about 0.1 eV.", "The formation energy is relative to antiferromagnetic δ-Mn (lower in r²SCAN+rVV10 than its usual form), fcc Au and trigonal Se.", "Our list of phases has no other structure of this formula, so none was compared.", "Without a U, r²SCAN+rVV10 can turn an insulating sulfide or selenide with moments into a metal, as r²SCAN did GaV₄S₈ in our tests, though most such metals had no gap in HSE06 either.", "r²SCAN+rVV10 can give a metal moments that are too large, or that the real one lacks, and can choose the wrong order."], "structure": {"cell": {"a": 5.317, "b": 11.344, "c": 6.151}, "sites": [["Mn", "4a", 0, 0, 0.25], ["Au", "4d", 0.5, 0, 0], ["Se", "8j", 0.1606, 0.1473, 0]], "relaxed_in": "r²SCAN+rVV10", "before_relaxation": {"source": "a calculated one from the Alexandria database", "space_group": "C2/c", "cell": {"a": 13.987, "b": 5.187, "c": 6.545, "beta": 116.25}, "sites": [["Mn", "4e", 0, 0.5001, 0.25], ["Au", "4a", 0, 0, 0], ["Se", "8f", 0.1339, 0.3527, 0.1266]]}}, "values": {"formation_energy_eV_per_atom": -0.435, "energy_above_hull_meV_per_atom": 79, "cohesive_energy_eV_per_atom": 3.6, "band_gap_eV": 0.0, "states_at_fermi_level_per_eV_per_atom": 0.08, "unenhanced_sommerfeld_coefficient_mJ_per_K2_per_mol_of_atoms": 0.19, "density_g_per_cm3": 7.34, "volume_Å3_per_atom": 23.19, "magnetic_order": "antiferromagnetic", "kind_of_order_is_decided_in_this_method": true, "net_moment_μB_per_formula_unit": 0.0, "formation_energy_with_spin_orbit_eV_per_atom": -0.43, "band_gap_with_spin_orbit_eV": 0.0, "states_at_fermi_level_with_spin_orbit_per_eV_per_atom": 0.08, "dimensions_of_bonding": 2, "is_polar": false, "nearest_neighbours_Å": {"Mn–Se": 2.43, "Au–Se": 2.46}, "neighbours": {"Mn": "4 Se at 2.43 Å, 4 Au at 3.07 Å and 2 Mn at 3.08 Å", "Au": "2 Se at 2.46 Å (180° apart), 4 Mn at 3.07 Å and 2 Au at 3.08 Å", "Se": "2 Mn at 2.43 Å and 1 Au at 2.46 Å"}, "lowest_mixture_of_other_formulas": [{"formula": "MnSe2", "space_group": "P-3m1", "share_of_atoms": 0.75, "formation_energy_eV_per_atom": -0.685, "structure_is_by_analogy": true}, {"formula": "Au", "share_of_atoms": 0.25}], "energy_above_that_mixture_meV_per_atom": 79}, "notes_on_the_results": {"notes": ["The crystal's relaxation began in space group C2/c with 8 atoms in the primitive cell, and ended within 0.03 Å of the higher symmetry of space group Ibam.", "Through its 4 Se, Mn shares edges with 2 Mn. That count leaves out Au.", "The strongest bonds, judged by their lengths, form layers, and the shortest contact between those is Se–Se at 3.54 Å.", "The MnSe₂ in the mixture lies 50 meV per atom below a measured form, which is in space group Pa-3 (COD 1010097).", "It has no gap, as the valence and conduction bands overlap, by at least 0.22 eV.", "With spin–orbit coupling it has no gap, as the valence and conduction bands overlap by at least 0.20 eV. Without it there is none, as they overlap by at least 0.22 eV. The two overlaps come from different k-points, so a change in them needn't all be the coupling's."]}, "run_times": {"relaxation_and_ground_state": ["The learned potential PET-OMat, first guess at the structure, which DFT may not use (8 atoms): 12 s on 4 vCPUs (AMD EPYC).", "r²SCAN+rVV10 single point (8 atoms, 48 k-points, spin-polarised): 15 s on 4 vCPUs (AMD EPYC).", "r²SCAN+rVV10 single point, 28 runs (spin-polarised, light settings): from 7 s (8 atoms, 256 k-points) to 49 s (32 atoms, 72 k-points) on 16 vCPUs (AMD EPYC), summing to 9.8 min.", "r²SCAN+rVV10 relaxation, 8 runs (spin-polarised): from 27 s (8 atoms, 100 k-points, 10 steps) to 77 s (16 atoms, 108 k-points, 8 steps) on 16 vCPUs (AMD EPYC), summing to 6.2 min.", "r²SCAN+rVV10 single point with band energies, 3 runs (16 atoms, 252 k-points, spin-polarised): from 22 s (bands at 14 k-points) to 67 s (bands at 133 k-points) on 16 vCPUs (AMD EPYC), summing to 2.0 min.", "r²SCAN+rVV10 single point with density of states (16 atoms, 64 k-points, 512-point k-mesh for the density of states, spin-polarised): 28 s on 16 vCPUs (AMD EPYC).", "r²SCAN+rVV10+SOC single point with density of states (16 atoms, 64 k-points, 512-point k-mesh for the density of states): 94 s on 16 vCPUs (AMD EPYC).", "r²SCAN+rVV10+SOC single point with band energies (16 atoms, 64 k-points, bands at 15 k-points): 51 s on 16 vCPUs (AMD EPYC).", "Together these used 5.6 vCPU-hours."]}}